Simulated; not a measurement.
{"formula": "InAl7N8", "space_group": "Cm", "property": "a dopant's or impurity's charge states, levels and formation energy", "of": {"defect": "Na on In's site"}, "series": ["Guests on In's site in InAl7N8 (Cm)", "Na on In's site in different crystals"], "results": {"r²SCAN": {"method": {"name": "r²SCAN supercell at one k-point, searched from several starting structures in PBEsol, corrected for its size, and set against HSE06's band edges, with the energies of the states that are stable or nearly so from a larger supercell of 128 atoms", "program": "VASP 6.6.1 for the supercells and the alignment of the band edges, and our DFT code for the host's permittivities, gap in HSE06 and competing phases, with our own scripts for the search, the relaxations and the size correction", "known_error": "As it's run here, against 16 measured levels of s and p elements on a site (12 in Si or Ge), this method was 0.09 eV off on average, or 7% of the gap (34% at worst), where guessing mid-gap is 31% off. That passed our mark. It gave no value for 2 more. The tests of the method as it's run here weren't blind: the calculation, and our rules for which values count, were refined after results on those cases had been seen, though nothing was fitted to them. Localised holes have come out as much as 0.8 eV too deep, which for Zn in Ga₂O₃ was 108% of the measured depth. Formation energies were checked only for 8 interstitial 3d metals in Si, and were 0.43 eV (16%) from measured ones on average, and mostly too low.", "formation_energies": "They are VASP's, all raised by 0.08 eV, which is our DFT code's difference from it on single points at a charge of −2, each with its own elements. That is because VASP's PAW files here are lighter."}, "values": {"host_band_gap_in_HSE06_eV": 4.53, "stable_charges": null, "transition_levels": [{"charges": "0/-1", "above_valence_band_eV": null, "below_conduction_band_eV": null}, {"charges": "-1/-2", "rests_on": "the carrier's orbital in the distorted cell without it, which avoids self-interaction", "above_valence_band_eV": 2.29, "below_conduction_band_eV": 2.24, "kind": "hole localised at the defect"}], "formation_energy_with_fermi_level_at_valence_band_top_eV": {"0": null, "-1": 6.05, "-2": 8.35}, "formation_energy_with_fermi_level_in_mid_gap_eV": 3.79, "growth_for_these_energies": {"chemical_potentials_from_elements_at_0_K_eV": {"Na": -0.84, "In": 0.0}, "in_equilibrium_with": ["the phases into which the crystal would decompose, in its place", "elemental In", "solid InN from the Materials Project", "solid NaIn₄ (structure by analogy)"]}, "unpaired_electrons": {"-1": 1, "-2": 0}, "capture_of_a_carrier": {"charge_before": -1, "captures": "electron", "zero_phonon_line_eV": 2.24, "relaxation_energy_eV": 0.65, "mean_phonon_energy_meV": 75, "huang_rhys_factor": 8.6, "classical_barrier_to_nonradiative_capture_eV": 0.97, "emission_peak_if_radiative_eV": 1.59, "emission_width_at_300_K_eV": 0.55}}, "bader_charges": {"method": "Bader's partition of r²SCAN's density in our DFT code, on VASP's structures and spins, in units of e. They are usually much smaller than formal charges.", "by_the_cell's_charge": {"+4": {"guest": 0.86, "atom_that_it_replaces": 1.54, "nearest_neighbours": [{"element": "Al", "count": 1, "mean_charge": 2.48, "in_the_perfect_crystal": 2.5}, {"element": "N", "count": 5, "mean_charge": -1.5, "in_the_perfect_crystal": -2.31}]}, "−2": {"guest": 0.8, "atom_that_it_replaces": 1.54, "nearest_neighbours": [{"element": "N", "count": 4, "mean_charge": -2.44, "in_the_perfect_crystal": -2.27}]}}}, "second_code": {"method": "Our DFT code repeated the stable states in r²SCAN as single points on VASP's structures and spins, with its own PAW files and its own energies of the elements. It then searched each for a lower electronic state, with the spin free and the atoms held. The structures, the band edges, any change in a larger supercell and any hydrogen-like estimate are taken from the first calculation, so those aren't checked. For a localised carrier only the closed shell at its structure was repeated, since its energy is taken from that.", "levels_above_valence_band": {"(−1/−2)": {"VASP_eV": 2.29, "dft_eV": 2.27, "difference_as_percent_of_the_gap": -0.4}}, "formation_energy_from_the_elements_in_mid_gap": {"VASP_eV": 2.87, "dft_eV": 2.95, "difference_as_percent": 2.9}, "search_by_charge": {"+4": "It found no state more than 0.05 eV lower.", "−2": "It found no state more than 0.05 eV lower."}}}, "HSE06": {"method": {"name": "HSE06 supercell at one k-point, with the atoms relaxed from where r²SCAN left them after a search in PBEsol, and from its own state with a further hole, and corrected for its size, with r²SCAN's changes of energy in a larger supercell of 128 atoms", "program": "Our DFT code, after the semilocal runs in VASP 6.6.1, with our own scripts for the search, the relaxations and the size correction", "known_error": "As it's run here, against 18 measured levels of s and p elements on a site (13 in Si or Ge), this method was 0.08 eV off on average, or 9% of the gap (36% at worst), and mostly too high, where guessing mid-gap is 32% off. That passed our mark. The tests of the method as it's run here weren't blind: the calculation, and our rules for which values count, were refined after results on those cases had been seen, though nothing was fitted to them. It usually binds a localised hole less deeply than the study in r²SCAN does."}, "values": {"host_band_gap_eV": 4.54, "stable_charges": null, "transition_levels": [{"charges": "+4/+1", "above_valence_band_eV": null, "below_conduction_band_eV": null}, {"charges": "+1/0", "above_valence_band_eV": 0.88, "below_conduction_band_eV": 3.66}, {"charges": "0/-1", "above_valence_band_eV": 1.44, "below_conduction_band_eV": 3.1}, {"charges": "-1/-2", "above_valence_band_eV": 1.93, "below_conduction_band_eV": 2.61}], "capture_of_a_carrier": {"charge_before": -1, "captures": "electron", "zero_phonon_line_eV": 2.61, "relaxation_energy_eV": 0.79, "mean_phonon_energy_meV": 73, "huang_rhys_factor": 10.7, "classical_barrier_to_nonradiative_capture_eV": 1.06, "emission_peak_if_radiative_eV": 1.83, "emission_width_at_300_K_eV": 0.6}}}, "DD-RSH-CAM": {"method": {"name": "DD-RSH-CAM supercell at one k-point, with the atoms relaxed from where r²SCAN left them after a search in PBEsol, and from its own state with a further hole, and corrected for its size, with r²SCAN's changes of energy in a larger supercell of 128 atoms", "program": "Our DFT code, after the semilocal runs in VASP 6.6.1, with our own scripts for the search, the relaxations and the size correction", "known_error": "As it's run here, against 16 measured levels of s and p elements on a site (13 in Si or Ge), this method was 0.10 eV off on average, or 10% of the gap (42% at worst), and mostly too high, where guessing mid-gap is 31% off. That passed our mark. It gave no value for 2 more. The tests of the method as it's run here weren't blind: the calculation, and our rules for which values count, were refined after results on those cases had been seen, though nothing was fitted to them. Localised holes have come out over 1 eV too deep, which for Li in MgO is over 150% of the measured depth."}, "values": {"host_band_gap_eV": 5.22, "stable_charges": [4, 1, 0, -1, -2], "further_charges_may_be_stable": true, "transition_levels": [{"charges": "+4/+1", "above_valence_band_eV": 0.49, "below_conduction_band_eV": 4.72}, {"charges": "+1/0", "above_valence_band_eV": 1.48, "below_conduction_band_eV": 3.73}, {"charges": "0/-1", "above_valence_band_eV": 2.06, "below_conduction_band_eV": 3.16}, {"charges": "-1/-2", "above_valence_band_eV": 2.59, "below_conduction_band_eV": 2.63}], "capture_of_a_carrier": {"charge_before": -1, "captures": "electron", "zero_phonon_line_eV": 2.63, "relaxation_energy_eV": 0.77, "mean_phonon_energy_meV": 74, "huang_rhys_factor": 10.5, "classical_barrier_to_nonradiative_capture_eV": 1.11, "emission_peak_if_radiative_eV": 1.86, "emission_width_at_300_K_eV": 0.6}}}}, "agreement": "This defect has no settled list of stable charges in r²SCAN or HSE06, so the functionals aren't compared on those, or on whether it has donor or acceptor levels. Of the levels that can be compared, (+1/0) differs most: HSE06 and DD-RSH-CAM put it 19% and 28% of the way up their gaps, and differ by 9% of the gap. Levels that aren't settled in r²SCAN and HSE06 are left out of this comparison, and may differ more. These results aren't independent: the hybrids start from r²SCAN's structures and spins, from each other's, or from their own with a further hole, and try no other charge, and r²SCAN takes HSE06's band edges.", "formation_energy_from_the_elements_in_mid_gap": {"about": "The guest comes from its element at 0 K, and any atom that it replaces returns to its own, so no compound limits their chemical potentials. The Fermi level is in the middle of HSE06's gap, and each method has its own lowest charge there. The elements have r²SCAN's structures and magnetic orders in each method, but for weak moments and moves worth under 0.05 eV, and any change that r²SCAN found in a larger supercell is added in each, unless the notes on HSE06 say otherwise. Unless it's noted otherwise, the r²SCAN and rev-vdW-DF2 values are VASP's, shifted by our DFT code's difference from it on single points in r²SCAN. The HSE06 value comes from the same code and supercells as its levels, with no dispersion forces. The rev-vdW-DF2 value comes from single points in VASP on r²SCAN's structures and spins, at each charge within 0.5 eV of the lowest in r²SCAN. HSE06's and rev-vdW-DF2's formation energies haven't been checked against measurements.", "r²SCAN": {"program": "VASP, shifted towards our DFT code", "charge": -1, "energy_eV": 2.95}, "HSE06": {"no_value": "It isn't settled in this method."}, "rev-vdW-DF2": {"no_value": "In r²SCAN the state in mid-gap has a localised carrier that this functional isn't expected to hold, so it wasn't run."}}, "explaining_quantities": {"about": "These are for the first supercell, and the charges that came out stable, except those whose energy is only an estimate. Each functional relaxes from the last one's structure, and stops once it's predicted to gain under 8 meV more (16 in r²SCAN, after its first step), so distances may be a few hundredths of an Å off its own minimum, or still the last one's. One k-point can split bonds that should be equal, by as much as 6% for a soft centre in a narrow gap, and so a splitting of that size doesn't show a real distortion. A guest's move off its site may be false too. Orbitals are Kohn–Sham ones at the supercell's one k-point, which misses the band edges, and count from that functional's own valence-band top with no correction for the cell's charge, so they aren't transition levels. The nearest atoms needn't all be bonded.", "host_band_edges_on_r²SCAN's_structure_with_the_mean_potentials_aligned": {"r²SCAN": {"valence_band_top_eV": 0.0, "conduction_band_bottom_eV": 3.81}, "HSE06": {"valence_band_top_eV": -0.63, "conduction_band_bottom_eV": 3.9}}, "host_static_permittivity_in_r²SCAN_principal_values": [8.3, 8.3, 9.5], "r²SCAN": {"moments_and_shares": "within VASP's atomic spheres", "nearest_atoms_of_the_replaced_atom_Å": {"N": [2.08, 2.08, 2.09, 2.11]}, "by_charge": {"+4": {"is_settled": false, "nearest_atoms_Å": {"N": [2.31, 2.33, 2.33, 2.58, 2.81], "Al": [2.73]}, "guest_off_its_site_Å": 1.36, "largest_move_of_a_host_atom_Å": 3.2, "the_cell's_moment_μB": 0, "highest_filled_orbital": {"eV": 0.44, "percent_on_the_guest": 0}, "lowest_empty_orbital": {"eV": 2.79, "percent_on_the_guest": 18}}, "-1": {"is_settled": false, "nearest_atoms_Å": {"N": [2.14, 2.14, 2.16, 2.18]}, "guest_off_its_site_Å": 0.06, "largest_move_of_a_host_atom_Å": 0.13, "percent_of_the_trapped_carrier_on_the_guest": 4}, "-2": {"is_settled": false, "nearest_atoms_Å": {"N": [2.15, 2.15, 2.16, 2.19]}, "guest_off_its_site_Å": 0.01, "largest_move_of_a_host_atom_Å": 0.08, "the_cell's_moment_μB": 0, "highest_filled_orbital": {"eV": 0.91, "percent_on_the_guest": 2}, "lowest_empty_orbital": {"eV": 4.96, "percent_on_the_guest": 0}}}}, "HSE06": {"moments_and_shares": "Hirshfeld's and Voronoi's, in our DFT code", "nearest_atoms_of_the_replaced_atom_Å": {"N": [2.08, 2.08, 2.08, 2.11]}, "by_charge": {"+4": {"is_settled": false, "nearest_atoms_Å": {"N": [2.31, 2.33, 2.33, 2.59, 2.81], "Al": [2.74]}, "guest_off_its_site_Å": 1.37, "largest_move_of_a_host_atom_Å": 3.2, "the_cell's_moment_μB": 0, "highest_filled_orbital": {"eV": 0.44, "percent_on_the_guest": 1}, "lowest_empty_orbital": {"eV": 3.55, "percent_on_the_guest": 26}}, "+1": {"is_settled": false, "nearest_atoms_Å": {"N": [2.17, 2.17, 2.17, 2.2]}, "guest_off_its_site_Å": 0.09, "largest_move_of_a_host_atom_Å": 0.14, "the_cell's_moment_μB": 3, "moment_on_the_guest_μB": 0.09, "highest_filled_orbital": {"eV": 0.27, "percent_on_the_guest": 8}, "lowest_empty_orbital": {"eV": 1.52, "percent_on_the_guest": 6}}, "0": {"is_settled": false, "nearest_atoms_Å": {"N": [2.14, 2.18, 2.18, 2.19]}, "guest_off_its_site_Å": 0.07, "largest_move_of_a_host_atom_Å": 0.16, "the_cell's_moment_μB": 2, "moment_on_the_guest_μB": 0.06, "highest_filled_orbital": {"eV": 0.63, "percent_on_the_guest": 4}, "lowest_empty_orbital": {"eV": 1.83, "percent_on_the_guest": 6}}, "-1": {"is_settled": false, "nearest_atoms_Å": {"N": [2.14, 2.14, 2.19, 2.19]}, "guest_off_its_site_Å": 0.06, "largest_move_of_a_host_atom_Å": 0.17, "the_cell's_moment_μB": 1, "moment_on_the_guest_μB": 0.03, "highest_filled_orbital": {"eV": 0.76, "percent_on_the_guest": 4}, "lowest_empty_orbital": {"eV": 2.06, "percent_on_the_guest": 6}}, "-2": {"is_settled": false, "nearest_atoms_Å": {"N": [2.14, 2.14, 2.15, 2.19]}, "guest_off_its_site_Å": 0.01, "largest_move_of_a_host_atom_Å": 0.09, "the_cell's_moment_μB": 0, "highest_filled_orbital": {"eV": 0.79, "percent_on_the_guest": 4}, "lowest_empty_orbital": {"eV": 5.72, "percent_on_the_guest": 0}}}}, "DD-RSH-CAM": {"moments_and_shares": "Hirshfeld's and Voronoi's, in our DFT code", "nearest_atoms_of_the_replaced_atom_Å": {"N": [2.08, 2.08, 2.08, 2.11]}, "by_charge": {"+4": {"nearest_atoms_Å": {"N": [2.3, 2.32, 2.32, 2.58, 2.81], "Al": [2.75]}, "guest_off_its_site_Å": 1.35, "largest_move_of_a_host_atom_Å": 3.2, "the_cell's_moment_μB": 0, "highest_filled_orbital": {"eV": 0.46, "percent_on_the_guest": 1}, "lowest_empty_orbital": {"eV": 4.37, "percent_on_the_guest": 27}}, "+1": {"nearest_atoms_Å": {"N": [2.18, 2.18, 2.18, 2.2]}, "guest_off_its_site_Å": 0.09, "largest_move_of_a_host_atom_Å": 0.14, "the_cell's_moment_μB": 3, "moment_on_the_guest_μB": 0.1, "highest_filled_orbital": {"eV": 0.28, "percent_on_the_guest": 7}, "lowest_empty_orbital": {"eV": 2.63, "percent_on_the_guest": 8}}, "0": {"nearest_atoms_Å": {"N": [2.14, 2.18, 2.18, 2.18]}, "guest_off_its_site_Å": 0.07, "largest_move_of_a_host_atom_Å": 0.15, "the_cell's_moment_μB": 2, "moment_on_the_guest_μB": 0.07, "highest_filled_orbital": {"eV": 0.63, "percent_on_the_guest": 4}, "lowest_empty_orbital": {"eV": 3.01, "percent_on_the_guest": 7}}, "-1": {"nearest_atoms_Å": {"N": [2.14, 2.14, 2.19, 2.19]}, "guest_off_its_site_Å": 0.03, "largest_move_of_a_host_atom_Å": 0.14, "the_cell's_moment_μB": 1, "moment_on_the_guest_μB": 0.03, "highest_filled_orbital": {"eV": 0.7, "percent_on_the_guest": 4}, "lowest_empty_orbital": {"eV": 3.22, "percent_on_the_guest": 6}}, "-2": {"nearest_atoms_Å": {"N": [2.14, 2.14, 2.15, 2.19]}, "guest_off_its_site_Å": 0.01, "largest_move_of_a_host_atom_Å": 0.09, "the_cell's_moment_μB": 0, "highest_filled_orbital": {"eV": 0.78, "percent_on_the_guest": 4}, "lowest_empty_orbital": {"eV": 6.5, "percent_on_the_guest": 0}}}}}, "structure": {"host": {"relaxed_in": "r²SCAN", "relaxed_by": "our DFT code", "cell": {"a": 10.17, "b": 6.315, "c": 7.464, "beta": 132.77}, "sites": [["In", "2a", 0, 0, 0], ["Al", "2a", 0.0872, 0, 0.6678], ["Al", "2a", 0.5008, 0, 0.0076], ["Al", "2a", 0.5767, 0, 0.6676], ["Al", "4b", 0.2497, 0.2528, 0.5039], ["Al", "4b", 0.3373, 0.2498, 0.1753], ["N", "2a", 0.2086, 0, 0.0022], ["N", "2a", 0.277, 0, 0.6695], ["N", "2a", 0.6919, 0, 0.0059], ["N", "2a", 0.7506, 0, 0.6437], ["N", "4b", 0.0273, 0.2674, 0.1858], ["N", "4b", 0.439, 0.2528, 0.5054]], "starting_structure": "an ordered model of a disordered alloy, made by putting other elements into a structure from the Materials Project or the Crystallography Open Database and relaxing it with the learned potential PET-OMat"}, "defect_in_r²SCAN": {"supercell_vectors_Å": [[-5.07, 6.315, 5.478], [5.07, 6.315, -5.478], [-5.1, 6.315, -5.481]], "the_16_nearest_atoms_from_the_guest_by_charge_Å": {"+4, not settled": [["N", 1.19, 0.0, 1.99], ["N", 0.37, 1.31, 1.89], ["N", 0.37, -1.31, 1.89], ["N", -2.36, 0.0, 1.04], ["Al", -2.61, 0.0, -0.81], ["N", 2.54, 0.0, 1.22], ["Al", 1.07, 1.96, -1.92], ["Al", 1.07, -1.97, -1.92], ["Al", -1.67, -1.5, 1.98], ["Al", -1.67, 1.5, 1.98], ["N", 0.3, 3.15, -0.79], ["N", 0.3, -3.15, -0.79], ["N", -2.37, 1.6, -1.68], ["N", -2.37, -1.6, -1.68], ["Al", 0.93, 3.06, 1.01], ["Al", 0.93, -3.06, 1.01]], "-1, not settled": [["N", -0.67, 1.72, 1.08], ["N", -0.67, -1.72, 1.08], ["N", -0.78, 0.0, -2.02], ["N", 2.18, 0.0, 0.05], ["Al", 0.0, -1.61, -2.65], ["Al", 0.0, 1.61, -2.65], ["Al", 2.58, 0.0, -1.73], ["Al", 2.51, 1.55, 1.0], ["Al", 2.51, -1.55, 1.0], ["Al", -2.49, -1.57, 1.01], ["Al", -2.49, 1.57, 1.01], ["Al", -0.03, -3.12, 0.13], ["Al", -0.03, 3.12, 0.13], ["N", -3.18, 0.0, 0.09], ["Al", -0.02, 1.58, 2.77], ["Al", -0.02, -1.58, 2.77]], "-2, not settled": [["N", -0.69, 1.73, 1.06], ["N", -0.69, -1.74, 1.06], ["N", -0.77, 0.0, -2.01], ["N", 2.19, 0.0, 0.02], ["Al", -0.05, 1.53, -2.69], ["Al", -0.06, -1.53, -2.69], ["Al", 2.5, 1.55, 0.95], ["Al", 2.5, -1.55, 0.95], ["Al", 2.54, 0.0, -1.78], ["Al", -2.5, 1.56, 0.96], ["Al", -2.5, -1.57, 0.96], ["Al", -0.05, 3.12, 0.07], ["Al", -0.05, -3.12, 0.07], ["Al", -2.59, 0.0, -1.8], ["Al", -0.03, -1.6, 2.74], ["Al", -0.03, 1.6, 2.74]]}}}, "notes": {"on all the methods": ["Charges from +4 to −2 were calculated, in a supercell of 64 atoms whose images lie 9.8 Å apart. There, at one mean-value k-point, away from Γ, VASP relaxed 96 defect structures with PBEsol, and then, with r²SCAN, the best at each charge that the defect held. A relaxation stops, often at its first step in the second functional, once it is predicted to gain under 4 meV more in the first or 8 meV in the second (16 after its first step), and that gain is counted. One that runs out of steps may have up to 50 meV left. The size correction (after Kumagai and Oba) uses a static permittivity of 8.3 to 9.5 by axis. Of the structures in PBEsol, 40 began from random distortions, at charges of +4, +2, +1, 0, −1 and −2, and twelve of these came to no usable end. Where PBEsol left other forms near the best there, the lowest few were relaxed in r²SCAN too. Last, five in PBEsol began from the best structure of a nearby charge. That stage found no clearly lower state that is counted.", "This Na has no valence electron left to give once the defect's charge is −2, so at +4 the further holes are on the host's atoms.", "Only the nearest neighbours are listed, so longer bonds may be left out.", "Every value leaves out spin–orbit coupling, which in r²SCAN hardly changes the host's gap.", "The host was relaxed with its symmetry kept. On a coarser k-mesh that both codes took, VASP's gap with the supercell's PAW files differs from our DFT code's in HSE06 by −0.011 eV (−0.2%), and in DD-RSH-CAM by −0.041 eV (−0.8%). The conduction-band bottom is set by our DFT code's gap, so depths below it from VASP's cells would change by as much against VASP's own.", "DD-RSH-CAM's share of exact exchange comes from the electronic permittivity in r²SCAN, and wasn't made self-consistent. Fitted to the screening in the random-phase approximation on r²SCAN's bands, its inverse range is 1.43 Å⁻¹.", "The search can still miss a lower structure. In 91 settled defects of a random sample, twelve further random starting structures at each charge that they held lowered the least energy at some Fermi level by over 0.1 eV in 11, in r²SCAN's first supercell. The median of those falls was 0.4 eV (17% of the gap), and the largest 1.9 eV. Counting unstable charges too, 27 of 424 states fell by over 0.1 eV. This record's values include no such further random structures.", "To scale any error here, 0.1 eV is 2.2% of this crystal's gap in HSE06. The tests and other runs of ours that the methods' notes cite mostly used earlier builds of the programs."], "on r²SCAN": ["Aligned by the mean electrostatic potential, HSE06's valence-band top lies 0.63 eV below r²SCAN's, and its conduction-band bottom 0.09 eV above r²SCAN's, whose gap is 3.81 eV with the supercell's settings. Unless it is said below, a deep level stays put while those edges move, so its depth changes by that edge's shift.", "With r²SCAN, VASP also relaxed the states that are stable or nearly so in a larger supercell, of 128 atoms whose images lie 12.0 Å apart, and corrected them likewise. That changed their energies by −0.37 eV at +4, −0.06 eV at +3, +0.08 eV at +1, +0.06 eV at 0, −0.01 eV at −1, +0.05 eV at −1 with the hole trapped, −0.04 eV at −1 with the hole trapped in another way and −0.01 eV at −2. The results include those changes, while the structures and the relaxation that follows a capture are the first cell's. Any other charge takes the change of the nearest one that was repeated without a trapped carrier. Counting from the valence-band top, the first cell alone gave (+4/−1) unsettled at 0.38 eV; (−1/−2) at 2.30 eV.", "At the level (−1/−2) the hole is localised on a single N (one with 3 Al and 1 Na neighbours). Its energy is taken from the orbital that it empties, in the distorted cell with that orbital filled, since r²SCAN would spread it out, and moves with the valence-band top from r²SCAN to HSE06.", "At a charge of −2, it has 4 N at 2.15 to 2.19 Å, where In had 4 N at 2.08 to 2.11 Å. At a charge of +4, it has 5 N at 2.31 to 2.81 Å and 1 Al at 2.73 Å, where In had 4 N at 2.08 to 2.11 Å, and lies 1.4 Å off the site, and one N atom has moved 3.2 Å off its site, and two N have formed a bond of 1.54 Å. At a charge of −1 the defect has the localised hole. 69% of its orbital is on one N. The N's 3 bonds to Al, of 1.82 Å, lengthen by 0.08 Å, and its bond to Na, of 2.16 Å, hardly changes.", "By these energies the crystal can't form from N₂ at 1000 K and 1 bar (−1.03 eV for N), so, of the growths that its competing phases allow, the one that needs the least of that gas is taken, whether or not it is the best. These energies put the crystal 45 meV per atom above its competing phases of other formulas, so it is taken as level with them, which narrows the chemical potentials' range or fixes them.", "At a charge of −1 the defect can capture an electron from the conduction-band bottom, which frees 2.24 eV. The atoms then move, by 1.0 amu^½ Å in mass-weighted distance, and give 0.65 eV to phonons, so the emission peaks at 1.59 eV. Of that relaxation, 0.20 eV is the correction for the cell's size, mostly for the ions' polarisation beyond it. The motion and its forces are only those within the cell. By the forces that set off that motion, the phonons' mean energy is 75 meV, and so the Huang–Rhys factor is 8.6. That makes the band 0.52 eV wide at half its height in the cold, and 0.55 eV at 300 K. The two states' parabolas cross 0.97 eV up, which is the classical barrier to capture without light. Any error in HSE06's gap passes into these energies. Stiff modes rule the phonons' mean energy, so the Huang–Rhys factor is a lower bound. In our tests of an earlier version of this method in GaN, emission peaks were 0.15 to 0.9 eV too low, or 4 to 26% of its gap.", "These further numbers aren't settled. States at a charge of +2, +1 and 0 aren't counted, since this method can't put a further, loosely held hole on the same footing as the trapped first one. If they are counted, then by r²SCAN's own states, at +4, +3, +2, +1, 0, −1 and −2, without the trapped one, (+2/+1) lies 1.36 eV inside the valence band, (+3/+2) lies 0.12 eV inside the valence band, (+1/0) lies 1.13 eV above the valence-band top and (0/−1) lies 1.53 eV above the valence-band top.", "Whether a charge more positive than 0 is stable isn't known, since that turns on an energy that this method can't give.", "These numbers aren't settled, and are only for information. The charges that came out stable are +4, −1 and −2. With the Fermi level at the valence-band top, the formation energy came out at 3.79 eV at a charge of +4, 5.04 eV at +3 and 5.85 eV or less at 0. A bound isn't a run's energy, but that of the next charge with a weakly bound carrier added. Counted from the valence-band top, the runs put the level (+4/−1) at 0.45 eV.", "With the Fermi level less than 0.36 eV below the conduction-band bottom its energy is below zero, so it would form until it had pushed the Fermi level back.", "The size correction reaches 1.6 eV in the first supercell, so the energy at a charge of −2 is less sure. HSE06 often makes so wide a gap too narrow, by a few tenths of an eV or, in the widest, by over 2 eV, so levels may lie further from one edge or both than is given, and one just inside the true gap may be missed. The edges' error also passes into the formation energies of charged states, and of those with a shallow or localised carrier.", "The chemical potentials rest on energies at 0 K in r²SCAN, by our DFT code, of the elements, the host and any competing phases, each relaxed within its symmetry and searched for lower magnetic states in small cells. Those phases were picked from lists of known and predicted crystals by earlier calculations and learned potentials' estimates, so one may have been missed. Unmeasured cells that seem to be only the host with a little of the guest weren't counted.", "The potentials depend on a compound of which our lists have no measured structure. If it isn't really so stable, the defect would usually cost less."], "on HSE06": ["Our DFT code then relaxed the perfect cell and ten of the defect's structures in HSE06, on the same lattice. The perfect cell's atoms moved by up to 0.01 Å, which gained 0.01 eV, and the defect's structures were given the same moves beforehand. The valence-band top and the gap of 4.54 eV are HSE06's by our DFT code for the crystal's own cell, whose atoms were relaxed likewise, but on a k-mesh and with its symmetry kept. That widened the gap by 0.01 eV.", "At each structure's end our DFT code searched for a lower electronic state, with the net spin free. The atoms were held in that search, so it can miss a state that is lower only once they have moved. For the states that count it found none more than 0.03 eV lower.", "At a charge of 0 the defect was also relaxed from this hybrid's state at a charge of −1, with a further hole put on another N nearby, which gave the state that counts, whose gain on relaxing is from there. It takes the larger supercell's change at −1, whatever is said of its own charge. At a charge of +1 the defect was also relaxed from this hybrid's state at a charge of 0, with a further hole put on another N nearby, which gave the state that counts, whose gain on relaxing is from there. It takes the larger supercell's change at 0, whatever is said of its own charge.", "With r²SCAN, VASP also relaxed the states that are stable or nearly so in a larger supercell, of 128 atoms whose images lie 12.0 Å apart, and corrected them likewise. That changed their energies by −0.37 eV at +4, −0.06 eV at +3, +0.08 eV at +1, +0.06 eV at 0, −0.04 eV at −1 and −0.01 eV at −2. HSE06 wasn't run in that cell, and its energies at those charges are given the same changes. Any other charge takes the change of the nearest one that was repeated without a trapped carrier. Where its own hole is spread and not trapped, that state takes the change of the one without it.", "As the Fermi level rises through the gap, the defect's charge seems to go from +4 to +1, then 0, then −1, then −2. (+4/+1) isn't settled: at a charge of +2, a further electron may well be held like the one before it, but this method can't show by how much. The charge of +1 may not be stable at all, since the state at a charge of +2 may lie lower. (+1/0) lies 0.88 eV above the valence-band top and 3.66 eV below the conduction-band bottom. (0/−1) lies 1.44 eV above the valence-band top and 3.10 eV below the conduction-band bottom. (−1/−2) lies 1.93 eV above the valence-band top and 2.61 eV below the conduction-band bottom.", "Counting from the valence-band top, the study from r²SCAN's energies, in HSE06's gap of 4.53 eV on r²SCAN's structure, has (+4/−1) unsettled at 0.45 eV; (−1/−2) at 2.29 eV. That study's energy at a charge of −1 isn't plain r²SCAN's, whose self-interaction tends to spread a carrier. The trapped hole's energy is taken from its orbital, as calculated in the same structure without that carrier. Not all of that study's levels are settled.", "At a charge of −2, it has 4 N at 2.14 to 2.19 Å, where In had 4 N at 2.07 to 2.10 Å. At a charge of −1, with one unpaired electron and 68% of the atoms' spin on one N, it has 4 N at 2.14 to 2.19 Å, where In had 4 N at 2.07 to 2.10 Å. At a charge of 0, with two unpaired electrons and 67% of the atoms' spin on two N, it has 4 N at 2.14 to 2.19 Å, where In had 4 N at 2.07 to 2.10 Å. At a charge of +1, with three unpaired electrons and 64% of the atoms' spin on three N, it has 4 N at 2.17 to 2.20 Å, where In had 4 N at 2.07 to 2.10 Å. At a charge of +4, it has 5 N at 2.31 to 2.81 Å and 1 Al at 2.74 Å, where In had 4 N at 2.07 to 2.10 Å, and lies 1.4 Å off the site, and one N atom has moved 3.2 Å off its site, and two N have formed a bond of 1.53 Å.", "The defect's own relaxation in HSE06 gained 0.02 eV at +4, 0.02 eV at +3, 0.50 eV at +1, 0.42 eV at 0, 0.01 eV at −1 and 0.01 eV at −2. With self-interaction taken out, the study in r²SCAN traps a hole 2.29 eV from the valence-band top, at a charge of −1. Methods can differ by half an eV or more on such a carrier, even on one structure.", "At a charge of −1 the defect can capture an electron from the conduction-band bottom, which frees 2.61 eV. The atoms then move, by 1.2 amu^½ Å in mass-weighted distance, and give 0.79 eV to phonons, so the emission peaks at 1.83 eV. Of that relaxation, 0.19 eV is the correction for the cell's size, mostly for the ions' polarisation beyond it. The motion and its forces are only those within the cell. By the forces that set off that motion, the phonons' mean energy is 73 meV, and so the Huang–Rhys factor is 11. That makes the band 0.57 eV wide at half its height in the cold, and 0.60 eV at 300 K. The two states' parabolas cross 1.1 eV up, which is the classical barrier to capture without light. Any error in HSE06's gap passes into these energies. Stiff modes rule the phonons' mean energy, so the Huang–Rhys factor is a lower bound. This hybrid's light, as it's calculated here, wasn't checked against measurement.", "These further numbers aren't settled. A state at a charge of +2 isn't counted, since a carrier is held only weakly or loosely, and a distortion that wasn't calculated might trap it. If it is counted, then by HSE06's own states, at +4, +3, +2, +1, 0, −1 and −2, (+3/+2) lies 0.13 eV inside the valence band, (+4/+1) lies 0.11 eV above the valence-band top and the uncounted state at a charge of +2 misses being stable by 0.89 eV.", "HSE06 often makes so wide a gap too narrow, by a few tenths of an eV or, in the widest, by over 2 eV, so levels may lie further from one edge or both than is given, and one just inside the true gap may be missed.", "The search can miss holes that are trapped on separate anions, and the hybrid was given a further start for them only where its notes say so, on one choice of atoms. So a state with several holes may lie lower than any here, by some tenths of an eV or more, which would move or add levels on the valence band's side.", "A further hole began with its spin parallel to the others. "], "on DD-RSH-CAM": ["Our DFT code then relaxed the perfect cell and ten of the defect's structures in DD-RSH-CAM, on the same lattice. The perfect cell's atoms moved by up to 0.01 Å, which gained 0.01 eV, and the defect's structures were given the same moves beforehand. The valence-band top and the gap of 5.22 eV are DD-RSH-CAM's by our DFT code for the crystal's own cell, whose atoms were relaxed likewise, but on a k-mesh and with its symmetry kept. That widened the gap by 0.01 eV. DD-RSH-CAM's share of exact exchange falls from 100% at short range to 22% at long range, which is the inverse of the crystal's electronic permittivity, and is half way between at 0.3 Å.", "At each structure's end our DFT code searched for a lower electronic state, with the net spin free. The atoms were held in that search, so it can miss a state that is lower only once they have moved. For the states that count it found none more than 0.03 eV lower.", "At a charge of 0 the defect was also relaxed from this hybrid's state at a charge of −1, with a further hole put on another N nearby, which gave the state that counts, whose gain on relaxing is from there. It takes the larger supercell's change at −1, whatever is said of its own charge. At a charge of +1 the defect was also relaxed from this hybrid's state at a charge of 0, with a further hole put on another N nearby, which gave the state that counts, whose gain on relaxing is from there. It takes the larger supercell's change at 0, whatever is said of its own charge.", "With r²SCAN, VASP also relaxed the states that are stable or nearly so in a larger supercell, of 128 atoms whose images lie 12.0 Å apart, and corrected them likewise. That changed their energies by −0.37 eV at +4, −0.06 eV at +3, +0.08 eV at +1, +0.06 eV at 0, −0.04 eV at −1 and −0.01 eV at −2. DD-RSH-CAM wasn't run in that cell, and its energies at those charges are given the same changes. Any other charge takes the change of the nearest one that was repeated without a trapped carrier. Where its own hole is spread and not trapped, that state takes the change of the one without it.", "As the Fermi level rises through the gap, the defect's charge goes from +4 to +1, then 0, then −1, then −2. (+4/+1) lies 0.49 eV above the valence-band top and 4.72 eV below the conduction-band bottom. It takes more than one electron at once (negative U), and there the charge +3 lies 1.22 eV higher and +2 lies 0.96 eV higher. (+1/0) lies 1.48 eV above the valence-band top and 3.73 eV below the conduction-band bottom. (0/−1) lies 2.06 eV above the valence-band top and 3.16 eV below the conduction-band bottom. (−1/−2) lies 2.59 eV above the valence-band top and 2.63 eV below the conduction-band bottom.", "Counting from the valence-band top, the study from r²SCAN's energies, in HSE06's gap of 4.5 eV, has (+4/−1) unsettled at 0.45 eV; (−1/−2) at 2.29 eV. That puts (−1/−2) 2.24 eV below HSE06's conduction-band bottom. That study's energy at a charge of −1 isn't plain r²SCAN's, whose self-interaction tends to spread a carrier. The trapped hole's energy is taken from its orbital, as calculated in the same structure without that carrier. Not all of that study's levels are settled.", "At a charge of −2, it has 4 N at 2.14 to 2.19 Å, where In had 4 N at 2.07 to 2.11 Å. At a charge of −1, with one unpaired electron and 71% of the atoms' spin on one N, it has 4 N at 2.14 to 2.19 Å, where In had 4 N at 2.07 to 2.11 Å. At a charge of 0, with two unpaired electrons and 71% of the atoms' spin on two N, it has 4 N at 2.14 to 2.18 Å, where In had 4 N at 2.07 to 2.11 Å. At a charge of +1, with three unpaired electrons and 71% of the atoms' spin on three N, it has 4 N at 2.19 Å, where In had 4 N at 2.07 to 2.11 Å. At a charge of +4, it has 4 N at 2.30 to 2.58 Å and 1 Al at 2.75 Å, where In had 4 N at 2.07 to 2.11 Å (of which 1 N is now 2.81 Å away), and lies 1.3 Å off the site, and one N atom has moved 3.2 Å off its site, and two N have formed a bond of 1.53 Å.", "The defect's own relaxation in DD-RSH-CAM gained 0.03 eV at +4, 0.03 eV at +3, 0.08 eV at +2, 0.42 eV at +1, 0.43 eV at 0, 0.25 eV at −1 and 0.01 eV at −2. With self-interaction taken out, the study in r²SCAN traps a hole 2.29 eV from the valence-band top, at a charge of −1. Methods can differ by half an eV or more on such a carrier, even on one structure.", "At a charge of −1 the defect can capture an electron from the conduction-band bottom, which frees 2.63 eV. The atoms then move, by 1.2 amu^½ Å in mass-weighted distance, and give 0.77 eV to phonons, so the emission peaks at 1.86 eV. Of that relaxation, 0.21 eV is the correction for the cell's size, mostly for the ions' polarisation beyond it. The motion and its forces are only those within the cell. By the forces that set off that motion, the phonons' mean energy is 74 meV, and so the Huang–Rhys factor is 10. That makes the band 0.56 eV wide at half its height in the cold, and 0.60 eV at 300 K. The two states' parabolas cross 1.1 eV up, which is the classical barrier to capture without light. Any error in DD-RSH-CAM's gap passes into these energies. Stiff modes rule the phonons' mean energy, so the Huang–Rhys factor is a lower bound. This hybrid's light, as it's calculated here, wasn't checked against measurement.", "The search can miss holes that are trapped on separate anions, and the hybrid was given a further start for them only where its notes say so, on one choice of atoms. So a state with several holes may lie lower than any here, by some tenths of an eV or more, which would move or add levels on the valence band's side.", "A further hole began with its spin parallel to the others. "]}, "run_times": ["HSE06 single point, with a search for lower states, in our DFT code, 2 runs (64 atoms): 92 to 96 s each on 8 vCPUs (AMD EPYC, Intel Xeon).", "HSE06 relaxation, with a search for lower states, in our DFT code, 11 runs (64 atoms): 155 to 1,010 s each on 8 vCPUs (AMD EPYC, Intel Xeon).", "HSE06 band edges of the host in our DFT code (16 atoms): 20 s on 16 vCPUs (AMD EPYC).", "HSE06 relaxation of the host's own cell in our DFT code (16 atoms): 82 s on 8 vCPUs (Intel Xeon).", "HSE06 band edges of the host in our DFT code (16 atoms): 69 s on 8 vCPUs (Intel Xeon).", "DD-RSH-CAM single point, with a search for lower states, in our DFT code, 2 runs (64 atoms): 115 to 427 s each on 8 vCPUs (Intel Xeon).", "DD-RSH-CAM relaxation, with a search for lower states, in our DFT code, 11 runs (64 atoms): 239 to 1,943 s each on 8 vCPUs (AMD EPYC, Intel Xeon).", "DD-RSH-CAM band edges of the host in our DFT code (16 atoms): 29 s on 16 vCPUs (AMD EPYC).", "DD-RSH-CAM relaxation of the host's own cell in our DFT code (16 atoms): 123 s on 8 vCPUs (Intel Xeon).", "DD-RSH-CAM band edges of the host in our DFT code (16 atoms): 55 s on 8 vCPUs (Intel Xeon).", "HSE06 single point of a reference in our DFT code, 2 runs (1 atoms): 16 to 24 s each on 8 vCPUs (AMD EPYC).", "r²SCAN single point, with a search for lower states, in our DFT code, 4 runs (64 atoms): 32 to 90 s each on 8 vCPUs (Intel Xeon).", "r²SCAN single point of a reference in our DFT code, 2 runs (1 atoms): 2 to 5 s each on 8 vCPUs (AMD EPYC)."]}